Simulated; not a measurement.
{"formula": "Na2Sr3US6", "space_group": "C2/m", "property": "relaxed structure and formation energy", "method": {"name": "r²SCAN+rVV10", "program": "dft", "known_error": "On compounds of Pa to Cm in our tests, with or without rVV10, it missed over 50 measured formation enthalpies by 0.07 to 0.08 eV per atom and 147 volumes by 2.2% on average. Its competing phases and elements may have used any of our builds. Put on one zero, their energies agreed within 0.13 meV per atom in nine of ten, but about one magnetic run in fifty ended in another state."}, "notes": ["A learned potential took the relaxation's first steps, and DFT finished it. No distortion of lower symmetry was looked for, except any that an order of spins or orbitals brings, so the crystal may be unstable against one.", "The values with spin–orbit coupling rest on a further run, with no atom moved and the spins started along c. All the others leave it out. With Pa to Cm we haven't tested the coupling's effect on the formation energy against measurement, and it can differ much between functionals and between programs.", "The hull is built from a list of measured and predicted phases of these elements, in the same method. Most of those were relaxed by a learned potential and then loosely by DFT, which in a few left the potential's cell as it was.", "In our tests the cohesive energies of Th to Cm missed by up to 1 eV per atom.", "A label such as Sr1 counts that element's sites, in the structure's order.", "The formation energy is relative to bcc Na, fcc Sr (ferromagnetic in r²SCAN+rVV10, unlike the real metal; the moments lower that metal by about 8 meV per Sr atom), α-U and orthorhombic S₈.", "Our list of phases has no other structure of this formula, so none was compared.", "A partly filled 5f shell has several states in r²SCAN, and a calculation can end in one that is up to 0.1 eV per atom above the lowest, with another gap and another ranking of the magnetic orders.", "The moments on uranium are the spins alone, without the orbital moment, which opposes the spin and is usually as large or larger. The real moments on uranium, and their order, may be quite different, or they may vanish.", "Uranium has no stable isotope, so this crystal is radioactive.", "Its gap is called direct or indirect in the zone of the magnetic cell, which is twice as large as the crystal's primitive cell and folds its bands. r²SCAN puts the filled 5f levels of uranium too high and the empty ones too low, so the real gap may be much wider than r²SCAN's.", "r²SCAN+rVV10 can choose the wrong magnetic order, or give one to a crystal that really has none."], "values": {"formation_energy_eV_per_atom": -2.061, "energy_above_hull_meV_per_atom": 31, "cohesive_energy_eV_per_atom": 4.77, "band_gap_eV": 0.94, "gap_is_direct": false, "least_direct_gap_eV": 0.98, "density_g_per_cm3": 4.1, "volume_Å3_per_atom": 24.97, "magnetic_order": "antiferromagnetic", "kind_of_order_is_decided_in_this_method": true, "net_moment_μB_per_formula_unit": 0.0, "formation_energy_with_spin_orbit_eV_per_atom": -2.062, "band_gap_with_spin_orbit_eV": 0.86, "dimensions_of_bonding": 3, "is_polar": false, "nearest_neighbours_Å": {"U–S": 2.73, "Na–S": 2.92, "Sr–S": 2.92}, "neighbours": {"Na": "6 S (2 at 2.92 and 4 at 2.94 Å) [NaS₆ octahedron, angles 83 to 94°]", "Sr1": "6 S (4 at 2.92 and 2 at 3.11 Å) [SrS₆ octahedron, angles 84 to 96°]", "Sr2": "6 S (2 at 2.92, 2 at 2.97 and 2 at 3.03 Å) [SrS₆ octahedron, angles 83 to 94°]", "U": "6 S (2 at 2.73 and 4 at 2.76 Å) [US₆ octahedron]", "S1": "1 U at 2.73 Å, 2 Na at 2.94 Å and 3 Sr (2 at 2.97 and 1 at 3.11 Å)", "S2": "1 U at 2.76 Å, 3 Sr (2 at 2.92 and 1 at 3.03 Å) and 2 Na at 2.92 and 2.94 Å"}, "lowest_mixture_of_other_formulas": [{"formula": "SrS", "space_group": "Fm-3m", "share_of_atoms": 0.5, "formation_energy_eV_per_atom": -2.489, "structure_is_from": "the Materials Project"}, {"formula": "Na2US3", "space_group": "C2/m", "share_of_atoms": 0.5, "formation_energy_eV_per_atom": -1.694, "structure_is_from": "the Materials Project"}], "energy_above_that_mixture_meV_per_atom": 31}, "structure": {"cell": {"a": 7.182, "b": 12.431, "c": 7.118, "beta": 109.43}, "sites": [["Na", "4g", 0, 0.1657, 0], ["Sr", "2c", 0, 0, 0.5], ["Sr", "4h", 0, 0.3275, 0.5], ["U", "2b", 0, 0.5, 0], ["S", "4i", 0.2683, 0, 0.2363], ["S", "8j", 0.2367, 0.3428, 0.2368]], "relaxed_in": "r²SCAN+rVV10", "before_relaxation": {"source": "a calculated one from the Alexandria database", "space_group": "C2/m", "cell": {"a": 7.264, "b": 12.548, "c": 7.154, "beta": 109.72}, "sites": [["Na", "4g", 0, 0.1655, 0], ["Sr", "2c", 0, 0, 0.5], ["Sr", "4h", 0, 0.3282, 0.5], ["U", "2b", 0, 0.5, 0], ["S", "4i", 0.2708, 0, 0.235], ["S", "8j", 0.2347, 0.3444, 0.2371]]}}, "notes_on_the_results": {"notes": ["Through its 6 S, Na shares edges with 3 Na, 6 Sr and 3 U, and corners with 6 Sr. Through its 6 S, each Sr shares edges with 4 Na, 6 Sr and 2 U, and corners with 4 Na and 2 U. Through its 6 S, U shares edges with 6 Na and 6 Sr, and corners with 6 Sr."]}, "run_times": {"relaxation_and_ground_state": ["The learned potential PET-OMat, first guess at the structure, which DFT may not use (12 atoms): 11 s on 4 vCPUs (AMD EPYC).", "r²SCAN+rVV10 single point, 2 runs (12 atoms): 17 s (4×4×4 k-mesh, light settings) and 20 s (36 k-points, spin-polarised) on 4 vCPUs (Intel Xeon).", "r²SCAN+rVV10 single point, 7 runs (spin-polarised): from 10 s (12 atoms, 4×4×4 k-mesh, light settings) to 66 s (24 atoms, 72 k-points) on 16 vCPUs, summing to 2.8 min.", "r²SCAN+rVV10 relaxation, 4 runs (spin-polarised): from 2.4 min (12 atoms, 4×4×4 k-mesh, 6 steps) to 12 min (24 atoms, 72 k-points, 2 steps) on 16 vCPUs (Intel Xeon), summing to 25 min.", "r²SCAN+rVV10 single point, 2 runs (24 atoms, 32 k-points, spin-polarised, light settings): 38 to 47 s each on 16 vCPUs (Intel Xeon).", "r²SCAN+rVV10 single point with band energies, 3 runs (24 atoms, spin-polarised): from 29 s (18 k-points, bands at 13 k-points) to 96 s (72 k-points, bands at 150 k-points) on 16 vCPUs (Intel Xeon), summing to 3.3 min.", "r²SCAN+rVV10+SOC single point with band energies (24 atoms, 18 k-points, bands at 13 k-points): 79 s on 16 vCPUs (Intel Xeon).", "Together these used 9.1 vCPU-hours."]}}